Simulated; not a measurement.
{"formula": "ThAsSe", "space_group": "P4/nmm", "property": "band gap", "method": {"name": "HSE06, without phonons or spin–orbit coupling, but for the values that name the coupling", "program": "dft", "known_error": "In our tests HSE06 closed several narrow gaps, of up to 0.3 eV, and an optical one of 0.75 eV. A zero can also be false where the real crystal has a lower symmetry."}, "notes": ["The calculation keeps the crystal's symmetry, so it could miss a gap that needs orbitals or charges to order, or atoms to pair."], "values": {"band_gap_eV": 0.0, "band_gap_with_spin_orbit_eV": 0.0}, "measured": ["Measured: band gap 0 eV (metallic, no gap)."], "structure": {"origin_choice": 2, "cell": {"a": 4.147, "c": 8.523}, "sites": [["Th", "2c", 0.25, 0.25, 0.2623], ["As", "2a", 0.75, 0.25, 0], ["Se", "2c", 0.25, 0.25, 0.6309]], "relaxed_in": "r²SCAN", "starting_structure": "a calculated one from the Materials Project"}, "ground_state": {"method": "r²SCAN", "program": "dft", "energy_above_hull_meV_per_atom": 13, "band_gap_eV": 0.0, "band_gap_with_spin_orbit_eV": 0.0, "magnetic_order": "none"}, "notes_on_the_results": {"notes": ["When HSE06 is made self-consistent with spin–orbit coupling, there is still no gap.", "The remaining notes are on the crystal's structure and ground state.", "An estimate puts this formula's other structure higher. It rests on a stored DFT result in the DFT code's r²SCAN+rVV10, shifted by a fit to the scale of the DFT code's r²SCAN. Only the shift depends on a structure that a learned potential relaxed."]}, "run_times": {"this_property": ["HSE06 single point with band energies (6 atoms, 128 k-points, bands at 3 k-points): 36 s on 16 vCPUs (AMD EPYC).", "r²SCAN+SOC single point with band energies (6 atoms, 192 k-points, with a search for the band edges over many further k-points): 11 s on 16 vCPUs (AMD EPYC).", "HSE06+SOC single point with band energies (6 atoms, 128 k-points, bands at 1 k-point): 6.0 min on 16 vCPUs (AMD EPYC).", "Together these used 1.8 vCPU-hours."]}}